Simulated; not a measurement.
{"formula": "Cs8Br3Cl4F", "space_group": "C2/m", "property": "electric field gradients and quadrupole couplings", "method": {"name": "r²SCAN+rVV10", "program": "dft", "known_error": "In our tests on 74 crystals, 83 quadrupole couplings of various elements lay typically 10% from the measured ones, and within 25% four times in five, though small ones can be far off."}, "notes": ["The gradients are for atoms at rest. Vzz is the tensor's principal value of largest size. A coupling is the size of eQVzz/h, for the isotope's tabulated quadrupole moment Q (Stone, IAEA, INDC(NDS)-0833, 2021). A site's number counts its element's sites in the structure's order.", "The remaining notes are on the crystal's structure and ground state.", "The gap of a halide in r²SCAN+rVV10 is typically 25 to 35% too narrow, by our tests."], "caution": "Some of these results are doubtful; see the notes after them.", "structure": {"cell": {"a": 16.999, "b": 9.83, "c": 9.79, "beta": 125.2}, "sites": [["Cs", "4i", 0.2571, 0, 0.7489], ["Cs", "4i", 0.2545, 0, 0.2635], ["Cs", "8j", 0.004, 0.2727, 0.2392], ["Br", "2a", 0, 0, 0], ["Br", "4e", 0.25, 0.25, 0], ["Cl", "2c", 0, 0, 0.5], ["Cl", "2d", 0, 0.5, 0.5], ["Cl", "4f", 0.25, 0.25, 0.5], ["F", "2b", 0, 0.5, 0]], "relaxed_in": "r²SCAN+rVV10", "starting_structure": "a calculated one from the Alexandria database"}, "values": {"sites": {"Cs1": {"Vzz_1e21_V_per_m2": 2.83, "asymmetry": 0.18, "isotope": "133Cs", "quadrupole_coupling_size_MHz": 0.235, "highest_NQR_line_MHz": 0.05}, "Cs2": {"Vzz_1e21_V_per_m2": 0.46, "asymmetry": 0.42, "isotope": "133Cs", "quadrupole_coupling_size_MHz": 0.039, "highest_NQR_line_MHz": 0.008}, "Cs3": {"Vzz_1e21_V_per_m2": 1.9, "asymmetry": 0.18, "isotope": "133Cs", "quadrupole_coupling_size_MHz": 0.158, "highest_NQR_line_MHz": 0.034}, "Br1": {"Vzz_1e21_V_per_m2": -1.05, "asymmetry": 0.71, "isotope": "79Br", "quadrupole_coupling_size_MHz": 7.83, "highest_NQR_line_MHz": 4.23}, "Br2": {"Vzz_1e21_V_per_m2": -0.97, "asymmetry": 0.85, "isotope": "79Br", "quadrupole_coupling_size_MHz": 7.26, "highest_NQR_line_MHz": 4.04}, "Cl1": {"Vzz_1e21_V_per_m2": -0.39, "asymmetry": 0.55, "Vzz_axis": "at 36° to its shortest bond (to Cs)", "isotope": "35Cl", "quadrupole_coupling_size_MHz": 0.765, "highest_NQR_line_MHz": 0.401}, "Cl2": {"Vzz_1e21_V_per_m2": 0.39, "asymmetry": 0.6, "Vzz_axis": "at 73° to its shortest bond (to Cs)", "isotope": "35Cl", "quadrupole_coupling_size_MHz": 0.775, "highest_NQR_line_MHz": 0.41}, "Cl3": {"Vzz_1e21_V_per_m2": 0.4, "asymmetry": 0.5, "Vzz_axis": "at 73° to its shortest bond (to Cs)", "isotope": "35Cl", "quadrupole_coupling_size_MHz": 0.788, "highest_NQR_line_MHz": 0.41}, "F": {"Vzz_1e21_V_per_m2": 0.31, "asymmetry": 0.27}}}, "ground_state": {"method": "r²SCAN+rVV10", "program": "dft", "energy_above_hull_meV_per_atom": 71, "magnetic_order": "none"}, "notes_on_the_results": {"notes": ["By Löwdin's projections, Cl1's p orbital along the axis of Vzz holds 1.85 electrons, and the two across it 1.85 each on average; Cl2's p orbital along the axis of Vzz holds 1.82 electrons, and the two across it 1.83 each on average; Cl3's p orbital along the axis of Vzz holds 1.82 electrons, and the two across it 1.83 each on average. These counts move charge from anions to cations, so they compare only between sites with like neighbours, and to about 0.03 electron. In our tests an imbalance of under 0.2 electron followed the gradient poorly.", "Where the asymmetry is near 1, Vzz's sign and axis say little."]}, "run_times": {"this_property": ["r²SCAN+rVV10 single point with electric field gradients (16 atoms, 4×4×4 k-mesh): 16 s on 16 vCPUs (Intel Xeon).", "r²SCAN+rVV10 single point (16 atoms, 4×4×4 k-mesh): 24 s on 16 vCPUs (Intel Xeon).", "Together these used 11 vCPU-minutes."]}}